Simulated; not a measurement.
{"formula": "Li4VF7", "space_group": "F-43m", "property": "effective masses", "method": {"name": "r²SCAN+U without spin–orbit coupling or phonons, as the bare bands' conductivity masses, averaged over each edge's carriers at 300 K", "program": "The DFT code and BoltzTraP2 26.3.1"}, "notes": ["The distance to the next band is the least at one k-point, among the states within 0.1 eV of the edge.", "The masses are averaged over magnetic domains.", "A density-of-states mass is that of one band with both spins which would hold as many carriers.", "The moments are held in their order, which a real crystal may have lost at 300 K. Another order, even of nearly the same energy, can halve or double a heavy mass.", "Values are capped at 50 mₑ. A heavier mass is only rough, and the interpolation's noise can make it far too light.", "These masses can depend strongly on the U, and with the same U two codes differed by a quarter in one of our tests. Real carriers in such a crystal may hop as small polarons, which are left out.", "The remaining notes are on the crystal's structure and ground state.", "In our tests on five chlorides and bromides, the gap in r²SCAN with a U was up to 1.5 eV too narrow. We have tested no fluoride, whose gap may be several eV too narrow.", "r²SCAN+U can choose the wrong magnetic order, or give one to a crystal that really has none."], "caution": "Some of these results are doubtful; see the notes after them.", "structure": {"cell": {"a": 8.28}, "sites": [["Li", "16e", 0.374, 0.374, 0.374], ["V", "4a", 0, 0, 0], ["F", "4c", 0.25, 0.25, 0.25], ["F", "24f", 0.237, 0, 0]], "relaxed_in": "r²SCAN+U (U = 1 eV on V)", "starting_structure": "a calculated one from the Materials Project"}, "values": {"electron_mass_mₑ": "over 50", "electron_density_of_states_mass_mₑ": 16, "effective_density_of_conduction_states_at_300_K_per_cm3": 1.6e+21, "conduction_bottom_at": "Γ", "distance_to_the_next_conduction_band_of_its_spin_eV": 1.84, "distance_to_the_conduction_bottom_of_the_other_spin_eV": 1.26, "hole_mass_mₑ": 34, "hole_density_of_states_mass_mₑ": 19, "effective_density_of_valence_states_at_300_K_per_cm3": 2e+21, "valence_top_at": "X", "distance_to_the_next_valence_band_of_its_spin_eV": 0.0, "distance_to_the_valence_top_of_the_other_spin_eV": "over 3"}, "ground_state": {"method": "r²SCAN+U", "program": "dft", "energy_above_hull_meV_per_atom": 32, "magnetic_order": "ferromagnetic", "kind_of_order_is_decided_in_this_method": false}, "notes_on_the_results": {"notes": ["Electrons, whose edge lies at Γ: 91 mₑ in all directions. Their density-of-states mass, that of one band with both spins which would hold as many carriers as all their valleys do, is 16.1 mₑ. At the edge's own wavevector, the next band of its spin lies 2.40 eV higher. Among the states within 0.1 eV of the edge, that vertical distance falls to about 1.84 eV. The other spin's edge lies about 1.26 eV higher.", "Holes, whose edge lies at X: 34.4 mₑ in all directions. Their density-of-states mass, that of one band with both spins which would hold as many carriers as all their valleys do, is 18.6 mₑ. At the edge's own wavevector, the next band of its spin lies 0.09 eV lower. Among the states within 0.1 eV of the edge, that vertical distance falls to zero. The other spin's edge lies about 3.25 eV lower.", "The gap of these bands, 1.88 eV, is well under HSE06's, 3.73, but HSE06 can overstate the gaps of such compounds, so either may be the nearer.", "The remaining notes are on the crystal's structure and ground state.", "The magnetic order is undecided, since the lowest states are too close to rank with confidence.", "The gap depends on the order: in r²SCAN+U and on the same k-points, another state, with opposed spins and no net moment, has a gap that is 0.05 eV wider."], "on_the_method": {"known_error": "We have no test on magnets or on bands as narrow as its electrons' and holes', whose masses depend strongly on the functional and the U, and whose real carriers often hop as small polarons."}}, "run_times": {"this_property": ["r²SCAN+U single point with band energies, 4 runs (12 atoms, 400 k-points, spin-polarised): from 6 s (bands at 45 k-points) to 36 s (bands at 320 k-points) on 16 vCPUs, summing to 79 s.", "BoltzTraP2, band interpolation and Boltzmann transport (12 atoms, 3 bands, 49 irreducible k-points): 4 s on 4 vCPUs (AMD EPYC).", "Together these used 21 vCPU-minutes."]}}